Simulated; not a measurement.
{"formula": "AgPd(IO3)3", "space_group": "P-1", "property": "the gap in a hybrid whose exact exchange follows the crystal's screening at every distance", "method": {"name": "a range-separated dielectric-dependent hybrid, starting from the crystal as relaxed in r²SCAN", "program": "dft", "run_in": "DD-RSH-CAM with spin–orbit coupling", "in_general": "DD-RSH-CAM (Chen et al., 2018, Phys. Rev. Materials 2, 073803) has full exact exchange at short range, and at long range a share 1/ε∞, by r²SCAN. Elements beyond Ni bring spin–orbit coupling, except beside some lanthanides. Zero-point motion is omitted. On 37 semiconductors without O or Cu, at measured cells, its mean error was 0.16 eV, and plain HSE06's 0.22. Many oxides' gaps are 0.5 to 1 eV too wide. The DFT code gives the permittivity, the screening and the levels. Our own scripts fit the range, and find the band edges, taking levels between the k-mesh's points from a like hybrid of shorter range.", "caveats": ["Where a band edge is made of d levels whose shell isn't full, DD-RSH-CAM's gap can be far too wide: by 1 to 3 eV in the monoxides from MnO to NiO (Liu et al., 2020, J. Phys.: Condens. Matter 32, 015502). In our tests it is 0.7 eV too wide in TiO₂, whose shell is empty, and in LiCoO₂, whose cobalt has no moment, it is 6.5 eV where HSE06 gives 4.2."]}, "notes": ["The DFT code calculated the crystal as relaxed in r²SCAN, with no atom moved, and made its orbitals self-consistent in the dielectric-dependent hybrid DD-RSH-CAM. Here its share of exact exchange falls from 100% at short range to 21.8% at long range, and the rest is PBE's. The share is half way down when two electrons are 0.36 Å apart.", "Where a band edge is made of d levels whose shell isn't full, DD-RSH-CAM's gap can be far too wide: by 1 to 3 eV in the monoxides from MnO to NiO (Liu et al., 2020, J. Phys.: Condens. Matter 32, 015502). In our tests it is 0.7 eV too wide in TiO₂, whose shell is empty, and in LiCoO₂, whose cobalt has no moment, it is 6.5 eV where HSE06 gives 4.2."], "values": {"band_gap_by_DD-RSH-CAM_in_eV": 4.91, "excess_of_the_least_direct_gap_over_the_band_gap_by_DD-RSH-CAM_in_eV": 0.06, "electronic_permittivity_by_r²SCAN": 4.58, "inverse_range_of_the_screening_in_Å⁻¹": 1.32}, "structure": {"cell": {"a": 7.385, "b": 8.078, "c": 8.519, "alpha": 63.18, "beta": 76.7, "gamma": 82.74}, "sites": [["Ag", "2i", 0.3085, 0.164, 0.1635], ["Pd", "1a", 0, 0, 0], ["Pd", "1b", 0, 0, 0.5], ["I", "2i", 0.2588, 0.6448, 0.7632], ["I", "2i", 0.2815, 0.2054, 0.5992], ["I", "2i", 0.3045, 0.7114, 0.2145], ["O", "2i", 0.0817, 0.2222, 0.7703], ["O", "2i", 0.107, 0.861, 0.7236], ["O", "2i", 0.137, 0.2272, 0.438], ["O", "2i", 0.2198, 0.56, 0.0018], ["O", "2i", 0.2724, 0.9329, 0.014], ["O", "2i", 0.3253, 0.4466, 0.5065], ["O", "2i", 0.3319, 0.828, 0.3469], ["O", "2i", 0.4512, 0.3282, 0.8649], ["O", "2i", 0.4781, 0.764, 0.6874]], "relaxed_in": "r²SCAN", "starting_structure": "a measured one from the Crystallography Open Database"}, "notes_on_the_results": {"notes": ["The share at long range is the inverse of the electronic permittivity, which by perturbation theory in r²SCAN is 4.58, the mean of the principal values 4.19, 4.60 and 4.96.", "The inverse range, μ = 1.32 Å⁻¹, is fitted to the screening, as calculated at 1844 wavevectors in the random-phase approximation on r²SCAN's bands.", "Band gap in DD-RSH-CAM, with spin–orbit coupling: 4.91 eV, indirect, from the zone-boundary point k = (0, 0.5, 0) to the zone-boundary point k = (0.5, 0, 0). The least direct gap is 4.97 eV, at the zone-boundary point k = (0.5, 0, 0). Without the coupling the band gap is 4.97 eV. The change that the coupling makes was found on a coarser k-mesh. Here k is in the reciprocal axes of the conventional cell."]}, "run_times": {"this_calculation": ["r²SCAN DFPT permittivity and Born charges with their ground state (28 atoms, 36 k-points, further k-points of its own for the field's response): 2.2 min on 16 vCPUs (AMD EPYC).", "RPA@r²SCAN dielectric matrix at one q-point with its ground state (28 atoms, 2 k-points, 1,840 empty bands, 150 eV screening cutoff): 66 s on 16 vCPUs (AMD EPYC).", "DD-RSH-CAM single point (28 atoms, 3×3×3 k-mesh): 2.2 min on 32 vCPUs (AMD EPYC).", "DD-RSH-CAM single point (28 atoms, 8 k-points): 78 s on 16 vCPUs (AMD EPYC).", "DD-RSH-CAM's screened stand-in single point with band energies (28 atoms, 3×3×3 k-mesh, bands at 8 k-points): 6.3 min on 32 vCPUs (Intel Xeon).", "DD-RSH-CAM's screened stand-in single point with band energies (28 atoms, 8 k-points, bands at 5 k-points): 2.2 min on 16 vCPUs (AMD EPYC).", "r²SCAN+SOC single point with band energies (28 atoms, 18 k-points, with a search for the band edges over many further k-points): 25 s on 16 vCPUs (AMD EPYC).", "DD-RSH-CAM+SOC single point (28 atoms, 8 k-points): 15 min on 16 vCPUs (AMD EPYC).", "DD-RSH-CAM's screened stand-in+SOC single point with band energies (28 atoms, 8 k-points, bands at 2 k-points): 8.7 min on 32 vCPUs (AMD EPYC).", "Together these used 15 vCPU-hours."]}}